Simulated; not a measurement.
{"formula": "EuZnGe", "space_group": "P6_3/mmc", "property": "relaxed structure and formation energy", "method": {"name": "r²SCAN", "program": "dft", "known_error": "On alloys and other crystals with few anions or none in our tests, it missed measured formation enthalpies by 0.05 eV per atom and volumes by 1.5% on average. Its competing phases and elements may have used one too. Put on one zero, their energies agreed within 0.13 meV per atom in nine of ten, but about one magnetic run in fifty ended in another state."}, "notes": ["A learned potential took the relaxation's first steps, and DFT finished it. No distortion of lower symmetry was looked for, except any that an order of spins or orbitals brings, so the crystal may be unstable against one.", "The hull is built from a list of measured and predicted phases of these elements, in the same method. Most of those were relaxed by a learned potential and then loosely by DFT, which in a few left the potential's cell as it was.", "The states at the Fermi level are averaged over about 0.1 eV.", "The relaxed crystal is itself among the listed phases, one from the Materials Project.", "r²SCAN puts Eu's filled 4f levels too high, which narrows the gap of a compound of divalent Eu or closes it, and its volume can be 5% too small.", "r²SCAN can choose the wrong magnetic order in a metal."], "values": {"formation_energy_eV_per_atom": -0.667, "energy_above_hull_meV_per_atom": 0, "cohesive_energy_eV_per_atom": 3.18, "band_gap_eV": 0.0, "states_at_fermi_level_per_eV_per_atom": 0.52, "unenhanced_sommerfeld_coefficient_mJ_per_K2_per_mol_of_atoms": 1.23, "density_g_per_cm3": 7.06, "volume_Å3_per_atom": 22.73, "magnetic_order": "ferromagnetic", "kind_of_order_is_decided_in_this_method": true, "net_moment_μB_per_formula_unit": 7.02, "dimensions_of_bonding": 3, "is_polar": false, "nearest_neighbours_Å": {"Zn–Ge": 2.47, "Eu–Zn": 3.27}, "neighbours": {"Eu": "6 Zn at 3.27 Å and 6 Ge at 3.27 Å", "Zn": "3 Ge at 2.47 Å and 6 Eu at 3.27 Å", "Ge": "3 Zn at 2.47 Å and 6 Eu at 3.27 Å"}, "lowest_mixture_of_other_formulas": [{"formula": "Eu3Zn4Ge4", "space_group": "Immm", "share_of_atoms": 0.407, "formation_energy_eV_per_atom": -0.581, "structure_is_by_analogy": true}, {"formula": "EuGe", "space_group": "Cmcm", "share_of_atoms": 0.37, "formation_energy_eV_per_atom": -0.809, "structure_is_from": "the Materials Project"}, {"formula": "EuZn5", "space_group": "P6/mmm", "share_of_atoms": 0.222, "formation_energy_eV_per_atom": -0.29, "structure_is_from": "the Materials Project"}], "energy_above_that_mixture_meV_per_atom": -66}, "measured": ["The measured magnetic order is antiferromagnetic, mainly helical, k = (0, 0, 0.4), at 5 K, by resonant x-ray scattering, on a single crystal (Kurumaji et al., arXiv:2208.02385, 2022).", "The measured Néel temperature is 7.6 K, by heat capacity, on a single crystal (Kurumaji et al., arXiv:2208.02385, 2022).", "The measured direction of the moments is in the basal plane, at a low temperature, by magnetic susceptibility, on a single crystal (Kurumaji et al., arXiv:2208.02385, 2022).", "The measured Weiss temperature is 16.2 K, along c, from the inverse magnetic susceptibility, on a single crystal (Kurumaji et al., arXiv:2208.02385, 2022).", "The measured Weiss temperature is 15.7 K, in the basal plane, from the inverse magnetic susceptibility, on a single crystal (Kurumaji et al., arXiv:2208.02385, 2022).", "The measured effective moment of the f ion is 7.89 μB, along c, from the inverse magnetic susceptibility, on a single crystal (Kurumaji et al., arXiv:2208.02385, 2022).", "A real order can be non-collinear, or repeat over a longer distance than any of the few arrangements that are calculated.", "Measured: saturation moment per atom 2.333 μB (hexagonal ZrBeSi-type, single crystal, in a saturating field, 1.8 K, SQUID magnetometry)."], "structure": {"cell": {"a": 4.279, "c": 8.6}, "sites": [["Eu", "2a", 0, 0, 0], ["Zn", "2c", "1/3", "2/3", 0.25], ["Ge", "2d", "1/3", "2/3", 0.75]], "relaxed_in": "r²SCAN", "before_relaxation": {"source": "a calculated one from the Materials Project", "space_group": "P6_3/mmc", "cell": {"a": 4.28, "c": 8.662}, "sites": [["Eu", "2a", 0, 0, 0], ["Zn", "2c", "1/3", "2/3", 0.25], ["Ge", "2d", "1/3", "2/3", 0.75]]}}, "notes_on_the_results": {"notes": ["The formation energy is relative to distorted bcc Eu (antiferromagnetic in r²SCAN), hcp Zn and diamond Ge.", "Another structure of this formula, one from the Materials Project in space group P6_3/mmc too but with its atoms arranged differently, lies 7 meV per atom above the crystal."]}, "run_times": {"relaxation_and_ground_state": ["r²SCAN single point, 8 runs (spin-polarised): from 9 s (6 atoms, 81 k-points) to 54 s (12 atoms, 128 k-points, light settings) on 4 vCPUs, summing to 3.7 min.", "r²SCAN single point, 4 runs (spin-polarised): from 14 s (12 atoms, 432 k-points) to 21 s (24 atoms, 64 k-points, light settings) on 16 vCPUs (AMD EPYC), summing to 70 s.", "r²SCAN relaxation, 2 runs (spin-polarised, 5 steps): 10 s (6 atoms, 405 k-points) and 24 s (12 atoms, 320 k-points) on 16 vCPUs (AMD EPYC).", "r²SCAN single point with band energies (6 atoms, 864 k-points, bands at 147 k-points, spin-polarised): 14 s on 16 vCPUs (AMD EPYC).", "Together these used 46 vCPU-minutes."]}}